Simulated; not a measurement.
{"formula": "Rb2ZnMnF6", "space_group": "Fm-3m", "property": "electric field gradients and quadrupole couplings", "method": {"name": "r²SCAN+U (U = 1.7 eV on Mn)", "program": "dft", "known_error": "In our tests on 74 crystals, none a known magnet or with a U, 83 quadrupole couplings lay typically 10% from the measured ones, but small ones can be far off, and in four salts with nearly degenerate d orbitals Fe's Mössbauer splittings were mostly 1.6 to 3 times too large."}, "notes": ["The gradients are for atoms at rest. Vzz is the tensor's principal value of largest size. A coupling is the size of eQVzz/h, for the isotope's tabulated quadrupole moment Q (Stone, IAEA, INDC(NDS)-0833, 2021).", "The gradients are those of the magnetic state, whose order, uneven filling of the orbitals or slight distortion can give a site a gradient or an asymmetry that the structure's symmetry forbids. Where it makes a site's atoms differ, the largest is given. An NQR line leaves out the hyperfine field of that order, which would split it.", "The remaining notes are on the crystal's structure and ground state.", "In our tests on five chlorides and bromides, the gap in r²SCAN with a U was up to 1.5 eV too narrow. We have tested no fluoride, whose gap may be several eV too narrow.", "r²SCAN+U can choose the wrong magnetic order, or give one to a crystal that really has none."], "structure": {"cell": {"a": 8.345}, "sites": [["Rb", "8c", 0.25, 0.25, 0.25], ["Zn", "4a", 0, 0, 0], ["Mn", "4b", 0.5, 0.5, 0.5], ["F", "24e", 0.2453, 0, 0]], "relaxed_in": "r²SCAN+U (U = 1.7 eV on Mn)", "starting_structure": "a calculated one from the Alexandria database"}, "values": {"sites": {"Rb": {"Vzz_1e21_V_per_m2": 0.0}, "Zn": {"Vzz_1e21_V_per_m2": 0.005, "asymmetry": 0.0, "isotope": "67Zn", "quadrupole_coupling_size_MHz": 0.015, "highest_NQR_line_MHz": 0.005}, "Mn": {"Vzz_1e21_V_per_m2": 0.008, "asymmetry": 0.0, "isotope": "55Mn", "quadrupole_coupling_size_MHz": 0.062, "highest_NQR_line_MHz": 0.019}, "F": {"Vzz_1e21_V_per_m2": 8.23, "asymmetry": 0.0, "Vzz_axis": "along ⟨100⟩ (along its bonds to Mn and Zn)"}}}, "ground_state": {"method": "r²SCAN+U", "program": "dft", "energy_above_hull_meV_per_atom": 0, "magnetic_order": "antiferromagnetic"}, "notes_on_the_results": {"notes": ["Among the atoms of F, Vzz lies along 3 different directions.", "By Löwdin's projections, F's p orbital along the axis of Vzz holds 1.87 electrons, and the two across it 1.96 each on average. These counts move charge from anions to cations, so they compare only between sites with like neighbours, and to about 0.03 electron. In our tests an imbalance of under 0.2 electron followed the gradient poorly."]}, "run_times": {"this_property": ["r²SCAN+U single point with electric field gradients (20 atoms, 216 k-points, spin-polarised): 25 s on 16 vCPUs (Intel Xeon).", "r²SCAN+U single point (20 atoms, 216 k-points, spin-polarised): 48 s on 16 vCPUs (Intel Xeon).", "Together these used 19 vCPU-minutes."]}}